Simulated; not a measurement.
{"formula": "BeSe", "space_group": "F-43m", "property": "Seebeck coefficient against doping and temperature", "of": {"carriers": "electrons"}, "method": {"name": "Boltzmann equation at a constant relaxation time, on r²SCAN's bands with spin–orbit coupling", "program": "The DFT code and BoltzTraP2 26.3.1", "known_error": "In our only tests with gaps over 1 eV in r²SCAN, on three oxides and TiCoSb, whose gaps reach 2.2 eV, it fell short of all 14 measured coefficients, typically by a third."}, "notes": ["BoltzTraP2 interpolated the bands from 144 k-points that symmetry leaves distinct, and misses further points near the edges by about 1 meV.", "Each mass is that of one parabolic band with as many electrons and the same conductivity or Seebeck coefficient.", "While one sign of carrier conducts, the coefficient depends on how the relaxation time changes with energy, and not on its length. The second set of values has scattering in proportion to the density of states, which in doped crystals missed measurements by more, nearly always falling short, and sometimes had the wrong sign.", "The highest power factor is sought among the dopings of 10¹⁷ to 10²¹ per cm³ that give the coefficient the carriers' own sign, and leave the Fermi level within 0.5 eV of the gap.", "Doping only moves the Fermi level in the static crystal's bands, which is crude at 10²¹ per cm³. Phonon drag and polarons are left out, and whether the crystal can be so doped or so heated isn't calculated.", "The remaining notes are on the crystal's structure and ground state.", "The gap in r²SCAN is typically 20 to 30% too narrow, by our tests."], "values": {"net_doping_per_cm3": [1e+18, 1e+19, 1e+20, 1e+21], "seebeck_coefficient_microvolt_per_K": {"300 K": [-468, -273, -105, -26], "600 K": [-558, -361, -176, -52], "900 K": [-612, -415, -224, -77]}, "seebeck_coefficient_with_scattering_by_density_of_states_microvolt_per_K": {"300 K": [-418, -227, -74, -13], "600 K": [-509, -313, -133, -26], "900 K": [-561, -364, -176, -41]}, "conductivity_over_relaxation_time_1e18_per_ohm_m_s": {"300 K": [0.079, 0.79, 7.7, 67], "600 K": [0.077, 0.77, 7.5, 66], "900 K": [0.074, 0.74, 7.3, 65]}, "fermi_level_above_the_conduction_band_bottom_eV": {"300 K": [-0.08, -0.01, 0.09, 0.4], "600 K": [-0.21, -0.08, 0.06, 0.4], "900 K": [-0.36, -0.18, 0.02, 0.39]}, "conductivity_mass_in_electron_masses": {"300 K": [0.36, 0.36, 0.36, 0.42], "600 K": [0.37, 0.37, 0.37, 0.43], "900 K": [0.38, 0.38, 0.39, 0.43]}, "seebeck_mass_in_electron_masses": {"300 K": [0.82, 0.82, 0.83, 0.88], "600 K": [0.83, 0.83, 0.83, 0.89], "900 K": [0.84, 0.84, 0.84, 0.89]}, "highest_power_factor_over_relaxation_time_1e10_W_per_m_K2_s": {"300 K": 8.8, "600 K": 24, "900 K": 44}, "doping_at_that_power_factor_per_cm3": {"300 K": 6e+19, "600 K": 2e+20, "900 K": 4e+20}, "seebeck_coefficient_at_that_power_factor_microvolt_per_K": {"300 K": -134, "600 K": -133, "900 K": -133}, "gap_of_these_bands_eV": 2.98}, "structure": {"cell": {"a": 5.163}, "sites": [["Be", "4a", 0, 0, 0], ["Se", "4c", 0.25, 0.25, 0.25]], "relaxed_in": "r²SCAN", "starting_structure": "a calculated one from the Materials Project"}, "ground_state": {"method": "r²SCAN", "program": "dft", "energy_above_hull_meV_per_atom": 0, "magnetic_order": "none"}, "notes_on_the_results": {"notes": ["The bands have a gap of 2.98 eV, against a gap of 3.13 eV without spin–orbit coupling.", "Within 0.3 eV of their bottom, the conduction bands have minima at X (3 valleys). Valleys with a barrier of under 15 meV between them count as one."]}, "run_times": {"this_property": ["r²SCAN+SOC single point with band energies, 3 runs (2 atoms, 7×7×7 k-mesh): from 6 s (bands at 47 k-points) to 9 s (bands at 79 k-points) on 4 vCPUs (AMD EPYC), summing to 22 s.", "BoltzTraP2, band interpolation and Boltzmann transport (2 atoms, 8 bands, 144 irreducible k-points): 13 s on 4 vCPUs (Intel Xeon).", "BoltzTraP2, band interpolation and search for valleys (2 atoms, 8 bands, 144 irreducible k-points): 8 s on 4 vCPUs (Intel Xeon).", "Together these used 2.9 vCPU-minutes."]}}